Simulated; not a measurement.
{"formula": "YbPtSb", "space_group": "F-43m", "property": "optical response and colour of a metal", "method": {"name": "r²SCAN", "program": "dft", "known_error": "In our tests on 21 metals, its reflectance near 633 nm missed the measured one by 4 percentage points in the median, but by 19 to 28 in copper, TiN and AuAl₂, and in an earlier test by 38 in VN."}, "notes": ["The spectrum is that of independent particles, without local fields or spin–orbit coupling. The free electrons' damping isn't calculated, but taken as 0.1 eV. The transitions between bands are smeared by 0.1 eV, and their lifetimes, which would smooth peaks and dips, are left out.", "A reflectance is a flat surface's at normal incidence, and the colour is that of its mirror reflection in daylight. They and ε are means over polarisations. The film is free-standing and has that mean ε, and the sunlight is AM1.5G. The sphere is far smaller than the wavelength, and a value for a range is a mean over photon energy.", "The lowest plasmon is taken as the first energy at which ε₁ rises through zero with an ε₂ under 2, or under 5 if that zero is sharp. The strongest peak of energy loss can lie far higher. Over 8 eV ε₁ often grazes zero, so the plasmon can be many eV wide, and another zero could have counted. Its energy hasn't been tested against measurement.", "The remaining notes are on the crystal's structure and ground state.", "r²SCAN binds trivalent Yb too weakly, by about 0.6 eV for each Yb atom beyond its usual error, and divalent YbCl₂ by 0.4, in our tests against measurement. It also puts Yb's filled 4f levels too high, which narrows the gap of a compound of divalent Yb or closes it.", "r²SCAN can give a metal moments that are too large, or that the real one lacks, and can choose the wrong order."], "caution": "Some of these results are doubtful; see the notes after them.", "structure": {"cell": {"a": 6.568}, "sites": [["Yb", "4a", 0, 0, 0], ["Pt", "4c", 0.25, 0.25, 0.25], ["Sb", "4b", 0.5, 0.5, 0.5]], "relaxed_in": "r²SCAN", "starting_structure": "a calculated one from the Materials Project"}, "values": {"unscreened_plasma_energy_of_free_electrons_eV": 2.64, "polarisation_of_plasmon_and_onset": "in the direction in which the crystal conducts best", "lowest_plasmon_eV": 14.08, "interband_onset_eV": null, "reflectance_percent": {"450 nm": 43, "550 nm": 39, "633 nm": 32, "650 nm": 30}, "permittivity_at_633_nm": {"ε1": 12, "ε2": 3.7}, "interband_ε2": {"0.5 eV": 28, "0.75 eV": 14, "1 eV": 9.2, "1.25 eV": 5.1, "1.5 eV": 3.1, "2 eV": 4.3, "3 eV": 16, "5 eV": 13}, "colour_CIELAB": {"L*": 68, "a*": -3, "b*": -6, "C*": 7}, "sunlight_absorbed_by_an_opaque_piece_percent": 60, "daylight_through_a_10_nm_film_percent": 38, "width_of_hyperbolic_range_eV": null, "absorption_of_a_small_sphere_in_water_um2_per_um3": {"400 to 700 nm": 8.1, "700 to 1350 nm": 11}, "mean_interband_ε2_from_800_to_2500_nm": 9.6}, "ground_state": {"method": "r²SCAN", "program": "dft", "energy_above_hull_meV_per_atom": 5, "magnetic_order": "antiferromagnetic", "kind_of_order_is_decided_in_this_method": false}, "notes_on_the_results": {"notes": ["The free electrons' plasma energy is 2.64 eV (2.9 at 35° from a, 2.9 at 45° from c and 2.0 at 55° from c). The plasmon is given for light polarised in the direction in which the crystal conducts best. That polarisation's ε₁ first rises through zero at 1.27 eV, but with an ε₂ of 5.0 that is too damped to count as a plasmon. The lowest zero that is sharp, or has little loss, is the plasmon at 14.08 eV.", "Up to 8 eV, the mean ε₂ of the transitions between bands has local peaks of 16 at 3.0 eV, 13 at 4.9 eV and 11 at 6.5 eV. For light polarised in the direction in which the crystal conducts best, the ε₂ of the transitions between bands is already over 1 at 0.3 eV, the lowest energy that is looked at, so no onset is given. A clear window, in which it stays under 1 just above the plasmon, is looked for only where the plasmon lies under 5 eV.", "Between 0.5 and 5 eV, a small sphere of it in water absorbs with its most prominent peak at 3.63 eV, where its cross-section for each volume is 42 μm² per μm³ and ε is 0.41 + 6.9i. The sphere's plasmon needs ε₁ near −3.5 and a small ε₂.", "These are the figures of the magnetic order that is given, and can change much with that order. The plasma energy and colour can be far off if the moments are false. Correlation, which makes the electrons of a narrow f band heavier, is left out, so the real plasma energies are probably lower. Its magnetic order, with its orbitals, has less symmetry than the structure, and so adds to any difference between polarisations. Domains, or warmth, would average that part out. r²SCAN misplaces the f levels of Yb, so the transitions from or to them are unreliable.", "The order of its spins splits polarisations that the structure makes alike, so its contrast between polarisations and any hyperbolic range may owe something to that order, and aren't given as values.", "The remaining notes are on the crystal's structure and ground state.", "The crystal lies 5 meV per atom above another structure of this formula, one built by analogy with a form of CaPtSb, in space group Pnma.", "The magnetic order is undecided, since the states that were compared may fill their orbitals differently."]}, "run_times": {"this_property": ["r²SCAN single point with independent-particle optics (6 atoms, 784 k-points, 61 empty bands, spin-polarised): 53 min on 4 vCPUs (AMD EPYC)."]}}